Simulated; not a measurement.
{"conductor": "Ir (fcc)", "boundary": "Σ67 (337)[1-10] symmetric tilt boundary", "disorientation_deg": 60.5, "series": ["The resistance of grain boundaries in Ir (fcc): symmetric tilt about [1-10]", "The resistance of the Σ67 (337)[1-10] symmetric tilt boundary in cubic conductors"], "method": "Landauer transmission at zero bias between two semi-infinite perfect crystals, from plane-wave PAW DFT in our DFT code, in r²SCAN, PBEsol, LAK (the meta-GGA of Lebeda, Aschebrock and Kümmel) and PBEsol+SOC (with spin–orbit coupling), all on one structure. The junction's potential comes from a slab of 102 atoms, with about 15 Å or more of each crystal, k-points that span 38 Å or more, a Gaussian smearing of 0.1 eV and no search for lower electronic states. The program then solved that slab again with Fermi–Dirac occupations at 300 K, on k-points that it chose for an error of 1% in the resistance (301 inequivalent ones in r²SCAN, where the table of runs counts the first run's). Each crystal's potential comes from a bulk run of its own. The plane waves fade out smoothly around 570 eV in r²SCAN, 330 eV in PBEsol, 570 eV in LAK and 330 eV in PBEsol+SOC. The conductance per area, G, is averaged over the electrons' energies at 300 K, with the atoms at rest, and is summed over 347 inequivalent k-points in r²SCAN, which the program refined. With G₁ and G₂ the perfect crystals' ballistic conductances, the specific resistance is 1/G − (1/G₁ + 1/G₂)/2, a formula that takes the arriving electrons' directions to be randomised. 1 fΩ m² is 10⁻¹⁵ Ω m².", "structure_found_by": "The clean boundary is flat, ordered and at 0 K. 2,984 trials on interatomic potentials, ranked by the learned potential PET-MAD, proposed its forms. r²SCAN relaxed the best in a periodic bicrystal, whose boundaries are about 12 Å apart, and this is the lowest that ended soundly, or the simplest that ties with it. It was then set between two perfect crystals at r²SCAN's lattice, which were held at the offset of that bicrystal's grains, and r²SCAN relaxed the 18 Å between them again, in a slab with about 7 Å or more of each.", "tests": "On 15 ordered grain boundaries in 11 conductors, 25 Å of each crystal in the slab changed the resistance by at most 0.5%. Relaxing a region about 10 Å thicker around each of those boundaries changed its resistance by at most 2%. As a second code, SIESTA with TBtrans repeated 200 of our smaller ordered boundaries in PBEsol, on the same structures and by the same formula. Of those, 95 had a guest, and 183 were drawn at random. It gave no result on 2 more. Our DFT code's whole resistance differed from SIESTA's by a median 1.3%, and by at most 20%.", "lab_check": "This method missed its lab check. As a share of what measured polycrystals show for each boundary crossed, which is itself uncertain by up to twofold, the median resistance of clean coincidence boundaries was about 90% in Al, 20% in Cu and 20% in Ni. Against less certain measurements it was about 50% in Au and 80% in Mo. Aluminium's coherent twin resisted 9 times as much as in its one measurement, in each of two programs. Earlier studies by this method missed too, as real boundaries in bulk metals resisted more than the calculated ones.", "doubts": ["Some of these results are doubtful; see the notes after them."], "results": {"r²SCAN": {"specific_resistance_fOhm_m2": 0.603, "conductance_per_fOhm_m2": 0.9117, "perfect_crystal's_ballistic_conductance_per_fOhm_m2": 2.02, "percent_of_channels_reflected": 55.0, "program's_estimate_of_the_k_sum's_error_in_the_conductance_percent": 0.8}, "PBEsol": {"specific_resistance_fOhm_m2": 0.59, "conductance_per_fOhm_m2": 0.9238, "perfect_crystal's_ballistic_conductance_per_fOhm_m2": 2.03, "percent_of_channels_reflected": 54.5, "program's_estimate_of_the_k_sum's_error_in_the_conductance_percent": 0.8}, "LAK": {"specific_resistance_fOhm_m2": 0.634, "conductance_per_fOhm_m2": 0.8803, "perfect_crystal's_ballistic_conductance_per_fOhm_m2": 1.99, "percent_of_channels_reflected": 55.8, "program's_estimate_of_the_k_sum's_error_in_the_conductance_percent": 0.8}, "PBEsol+SOC": {"specific_resistance_fOhm_m2": 0.626, "conductance_per_fOhm_m2": 0.8721, "perfect_crystal's_ballistic_conductance_per_fOhm_m2": 1.92, "percent_of_channels_reflected": 54.6, "program's_estimate_of_the_k_sum's_error_in_the_conductance_percent": 0.9}}, "range_across_methods_as_percent_of_their_mean": 7.2, "resistivity_that_one_such_boundary_across_a_line_every_10_nm_would_add_uOhm_cm": {"r²SCAN": 6.03, "PBEsol": 5.9, "LAK": 6.34, "PBEsol+SOC": 6.26}, "copper_calculated_likewise": {"boundary": "Σ67 (337)[1-10] symmetric tilt boundary", "specific_resistance_fOhm_m2": {"r²SCAN": 0.0928, "PBEsol": 0.0922, "LAK": 0.096}, "this_boundary's_over_that": {"r²SCAN": 6.5, "PBEsol": 6.4, "LAK": 6.6}}, "the_boundary": {"about": "In r²SCAN, for the clean boundary in the periodic bicrystal. A bond joins atoms within 3.28 Å. An atom is disturbed if its neighbours lie, as a root mean square, over a tenth of the shortest bond from their places in either grain.", "lattice_constants_A": [3.845, 3.845, 3.845], "energy_J_m2": 1.389, "excess_volume_A3_per_A2": 0.25, "repeat's_area_A2": 30.3, "the_boundary's_plane_is": "no mirror or glide plane", "disturbed_atoms_per_nm2": 33.1, "net_bonds_missing_per_nm2": 23.1, "shortest_distances_A": {"bicrystal": {"Ir–Ir": 2.49}, "bulk": {"Ir–Ir": 2.72}}}, "its_electrons": {"method": "r²SCAN", "percent_reflected_at_0.15_eV_below_the_Fermi_level_at_it_and_0.15_eV_above": [55, 55, 54], "least_and_most_Bader_charge_e": {"between_the_crystals": {"Ir": [-0.04, 0.05]}, "in_the_lower_crystal": {"Ir": 0.0}}}, "structure": {"repeat_in_the_plane_A": [[2.7188, 0.0, 0.0], [-1.3594, 11.1272, 0.0]], "lower_crystal": {"fills_the_heights_below_A": 3.23, "vectors_A": [[-2.7188, 0.0, 0.0], [1.3594, -11.1272, 0.0], [-1.3594, 4.4841, 0.4697]], "atoms_A": [["Ir", -0.68, 10.513, 6.283]]}, "atoms_between_A": [["Ir", -0.68, 5.857, 3.457], ["Ir", 0.68, 10.341, 3.939], ["Ir", 0.68, 3.704, 4.398], ["Ir", -0.68, 8.192, 4.898], ["Ir", 2.039, 1.541, 5.34], ["Ir", 0.68, 6.03, 5.798], ["Ir", -0.68, 10.505, 6.3], ["Ir", 2.039, 3.857, 6.743], ["Ir", 0.68, 8.373, 7.274], ["Ir", 0.68, 1.698, 7.67], ["Ir", -0.68, 6.201, 8.107], ["Ir", 0.68, 10.671, 8.664], ["Ir", 0.68, 4.032, 9.073], ["Ir", -0.68, 8.551, 9.774], ["Ir", 2.039, 1.934, 10.048], ["Ir", 0.68, 6.317, 10.355], ["Ir", -0.68, 10.981, 10.917], ["Ir", 2.039, 4.324, 11.488], ["Ir", 0.68, 7.976, 12.21], ["Ir", 0.68, 2.188, 12.331], ["Ir", -0.68, 9.99, 13.205], ["Ir", 0.68, 5.468, 13.494], ["Ir", 2.039, 0.952, 14.189], ["Ir", -0.68, 7.607, 14.481], ["Ir", 0.68, 3.167, 14.9], ["Ir", 0.68, 9.758, 15.5], ["Ir", 2.039, 5.279, 15.854], ["Ir", 0.68, 0.79, 16.475], ["Ir", 0.68, 7.427, 16.862], ["Ir", 2.039, 2.962, 17.296], ["Ir", -0.68, 9.573, 17.829], ["Ir", 0.68, 5.105, 18.236], ["Ir", 2.039, 0.614, 18.776], ["Ir", -0.68, 7.255, 19.21], ["Ir", 0.68, 2.784, 19.661], ["Ir", 0.68, 9.415, 20.166], ["Ir", 2.039, 4.931, 20.609], ["Ir", 0.68, 0.446, 21.104]], "upper_crystal": {"fills_the_heights_above_A": 21.329, "vectors_A": [[2.7188, 0.0, 0.0], [-1.3594, 11.1272, 0.0], [1.3594, -4.4841, 0.4697]], "atoms_A": [["Ir", 2.039, 0.614, 18.745]]}}, "notes_on_the_results": {"doubts": ["In the transmission's longer slab r²SCAN leaves a force of 0.11 eV/Å on a relaxed atom."]}, "run_times": ["r²SCAN relaxation between two leads, in our DFT code (68 atoms): 13 s on one H200.", "r²SCAN transmission in our DFT code (102 atoms): 434 s on one H200.", "PBEsol transmission in our DFT code (102 atoms): 223 s on one H200.", "LAK transmission in our DFT code (102 atoms): 447 s on one H200.", "PBEsol+SOC transmission in our DFT code (102 atoms): 5,360 s on one H200."]}